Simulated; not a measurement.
{"formula": "MnMoO4", "space_group": "C2/m", "property": "relaxed structure and ground state", "method": {"name": "vdW-DF2", "program": "VASP 6.6.1", "in_general": "The crystal is relaxed with density functional theory in VASP, a plane-wave PAW code, using vdW-DF2, a nonlocal van der Waals functional, with spin. DFT starts from a learned potential's guess (PET-MAD or PET-OMat) where that lies near the starting structure, and from the starting structure too where the guess goes far. A few collinear magnetic orders are tried wherever a moment survives, and the relaxation keeps the starting symmetry unless such an order lowers it. All this is at 0 K, for perfectly ordered crystals, without zero-point energy, spin–orbit coupling or a Hubbard U. VASP gives the energies, forces and stresses, and our own optimiser moves the atoms and the cell, with the stress corrected for the finite cutoff.", "caveats": ["This functional's exchange is a GGA's, which makes a magnetic insulator's gap far too narrow, or closes it. In our test rev-vdW-DF2 gave NiCl₂ 1.0 eV, where HSE06 gave 4.2."]}, "notes": ["This functional's exchange is a GGA's, which makes a magnetic insulator's gap far too narrow, or closes it. In our test rev-vdW-DF2 gave NiCl₂ 1.0 eV, where HSE06 gave 4.2."], "caution": "Some of these results are doubtful; see the notes after them.", "values": {"volume_Å3_per_atom": 15.06, "density_g_per_cm3": 3.95, "formation_energy_eV_per_atom": -2.203, "band_gap_eV": 1.47, "least_direct_gap_eV": 1.51, "magnetic_order": "antiferromagnetic", "net_spin_moment_μB_per_formula_unit": 0.0, "largest_atomic_spin_moment_μB": 4.0}, "structure": {"cell": {"a": 10.687, "b": 9.701, "c": 7.257, "beta": 106.15}, "sites": [["Mn", "4g", 0, 0.1856, 0], ["Mn", "4i", 0.2071, 0, 0.3647], ["Mo", "4h", 0, 0.2522, 0.5], ["Mo", "4i", 0.2716, 0, 0.9068], ["O", "4i", 0.1428, 0, 0.0373], ["O", "4i", 0.2025, 0, 0.651], ["O", "8j", 0.0428, 0.1538, 0.3085], ["O", "8j", 0.1348, 0.3466, 0.028], ["O", "8j", 0.1393, 0.3554, 0.6079]], "relaxed_in": "vdW-DF2", "starting_structure": "a measured one from the Crystallography Open Database", "before_relaxation": {"space_group": "C2/m", "cell": {"a": 10.469, "b": 9.516, "c": 7.143, "beta": 106.28}, "sites": [["Mn", "4g", 0, 0.183, 0], ["Mn", "4i", 0.2047, 0, 0.3613], ["Mo", "4h", 0, 0.2516, 0.5], ["Mo", "4i", 0.2707, 0, 0.905], ["O", "4i", 0.1413, 0, 0.0365], ["O", "4i", 0.2029, 0, 0.6534], ["O", "8j", 0.0416, 0.1545, 0.3096], ["O", "8j", 0.1355, 0.3496, 0.0302], ["O", "8j", 0.1369, 0.3548, 0.6083]]}}, "measured": ["Measured at an unlisted temperature: a = 10.469 Å, b = 9.516 Å, c = 7.143 Å and β = 106.28° (Abrahams and Reddy, Journal of Chemical Physics 43, 2533, 1965; COD 1527061). The relaxed volume is 5.8% larger. In the measured cell, the relaxed fractional coordinates put every atom within 0.04 Å of its measured place."], "notes_on_the_results": {"notes": ["Relaxed MnMoO₄: space group C2/m, 24 atoms in the primitive cell, 15.06 Å³ per atom, 3.95 g/cm³", "Neighbours: Mn1 and Mn2 have 6 O at 2.09 to 2.33 Å [MnO₆ octahedron, uneven bonds, angles 79 to 99°]. Mo1 and Mo2 have 4 O at 1.78 to 1.88 Å [MoO₄ tetrahedron, angles 106 to 118°]. O1 has 1 Mo at 1.88 Å and 3 Mn (1 at 2.28 and 2 at 2.33 Å). O2, O4 and O5 have 1 Mo at 1.78 to 1.80 Å and 1 Mn at 2.09 to 2.13 Å (Mo–O–Mn 155 to 165°). O3 has 1 Mo at 1.85 Å and 2 Mn at 2.18 and 2.25 Å. The shortest Mn–Mn distance is 3.45 Å and Mn–Mo 3.58 Å.", "Formation energy: −2.203 eV per atom, from antiferromagnetic γ-Mn (space group I4/mmm, not its usual form), bcc Mo (space group Im-3m) and O₂ molecules.", "Magnetism: antiferromagnetic, with no net moment. Spins are opposed in half of the Mn1–Mn2 pairs at 3.45 Å and in all of the Mn1–Mn1 pairs at 3.60 Å. The spins form alternating (110) layers, 2.8 to 4.3 Å apart. The moments within atomic spheres, whose radii are about 0.4 of each atom's shortest bond and so grow with it, are Mn1 ±4.00, Mn2 ±3.99, Mo1 ±0.04, Mo2 ±0.04 μB.", "No state is clearly lower than this one, of those found from 14 collinear starts. On the structure relaxed from parallel spins, rougher runs with fewer k-points give the states these energies in meV per Mn, by the share of pairs that are opposed: half of Mn1–Mn2 at 3.45 Å, all of Mn2–Mn2 at 5.22 Å and none at 5.32 Å, −21; half of Mn1–Mn2 at 3.45 Å, half of Mn2–Mn2 at 5.22 Å and all at 5.32 Å, −21; all of Mn1–Mn2 at 3.45 Å, none of Mn2–Mn2 at 5.22 Å and all at 5.32 Å, −19.6; this order (half of Mn1–Mn2 at 3.45 Å, all of Mn2–Mn2 at 5.22 Å and all at 5.32 Å), −18.8; parallel, 0. With the full k-points, and relaxed only where that promised a gain, this state lies 18.7 meV per Mn below parallel spins. Relaxing this order promised next to no gain, so its structure is the one to which the parallel start relaxed. The order that is lowest in the list has no final run to set against this one, so the pattern of the opposed spins is in doubt. The list leaves out further states, from −19.3 up.", "Band gap (vdW-DF2): 1.47 eV, indirect, from a point near k = (0.22, 0.11, 0.36) to Γ. The least direct gap is 1.51 eV, at a point near k = (0.23, 0.12, 0.26). Here k is in the reciprocal axes of the conventional cell."], "on_the_method": {"caveats": ["Relaxing this order promised next to no gain, so its structure is the one to which the parallel start relaxed. The order that is lowest in the list has no final run to set against this one, so the pattern of the opposed spins is in doubt."]}}, "run_times": {"this_calculation": ["The learned potential PET-OMat, first guess at the structure, which DFT may not use (24 atoms): 8 s on 4 vCPUs (AMD EPYC).", "VASP, vdW-DF2 single point, 25 runs (spin-polarised): from 98 s (24 atoms, 12 k-points, light settings) to 26 min (48 atoms, 32 k-points) on 32 vCPUs, summing to 3.1 h.", "The learned potential PET-OMat, finite-difference Hessian to precondition DFT's relaxation, 2 runs (24 atoms): 12 to 20 s each on 4 vCPUs (AMD EPYC).", "VASP, vdW-DF2 relaxation, 2 runs (24 atoms, spin-polarised): 8.1 min (12 k-points, 4 steps) and 14 min (36 k-points, 3 steps) on 32 vCPUs (AMD EPYC).", "VASP, vdW-DF2 single point with band energies (24 atoms, 4×4×4 k-mesh, bands at 129 k-points, spin-polarised): 39 min on 32 vCPUs (AMD EPYC).", "Together these used 133 vCPU-hours."]}}